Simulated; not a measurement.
{"formula": "SnGeMoO6", "space_group": "P4_2nm", "property": "lattice thermal conductivity", "of": {"temperature_K": 300}, "method": {"name": "the phonons' Boltzmann equation with three-phonon, four-phonon and isotope scattering but none by spins, and wave-like tunnelling between branches, on forces from r²SCAN", "program": "The DFT code, phono3py 4.13 and FourPhonon 1.3, with our own scripts for the force constants", "known_error": "In our test of r²SCAN near 300 K on 44 crystals that are bonded in three dimensions, it lay typically 13% above single crystals' measured values and 50% above polycrystals', and one in ten was off by a factor of 2. None of those was a metal or a magnet, or held hydrogen."}, "notes": ["Sn and Ge are ordered here on sites with like surroundings, over which a real sample may mix them at random. The conductivity is the ordered model's. Scattering by disorder is left out, so the disordered alloy's may be several times lower, above all where it mixes unlike masses.", "The conductivity is a mean over directions, for the perfect lattice as it is at 0 K, whether or not that survives to this temperature.", "The force constants were fitted to the forces in 40 randomly displaced supercells, with Born charges found by perturbation theory with PBEsol+U, on the crystal as relaxed in that, with a U of 4.38 eV on Mo.", "The strongest bonds set the cubic forces' share, which says little of a loosely held atom.", "The carriers' medians are weighted by the heat that each mode carries, and that of the free path needn't be the product of the other two. These medians follow whichever modes still carry the heat, so more scattering can raise them.", "Branches are counted from the lowest at each wavevector.", "The phonons' mesh has 405 wavevectors, and a listed mode's share of the heat is that of all its equivalent wavevectors together. The modes nearest Γ also stand for the longer waves that the mesh misses, so their shares, and those of the lowest frequencies, depend on the mesh.", "Tunnelling between branches is in the conductivity, and is left out of the shares of the heat and of the medians.", "The heat capacity and the diffusivity too are the vibrations' alone.", "Wavevectors q are in the reciprocal axes of the conventional cell.", "The values leave out spin–orbit coupling.", "The remaining notes are on the crystal's structure and ground state.", "r²SCAN can choose the wrong magnetic order, or give one to a crystal that really has none."], "caution": "The crystal's structure or ground state is in some doubt; see the notes after the results.", "structure": {"cell": {"a": 4.611, "c": 9.27}, "sites": [["Sn", "2a", 0, 0, 0], ["Ge", "2a", 0, 0, 0.3343], ["Mo", "2a", 0, 0, 0.6681], ["O", "4c", 0.1869, 0.1869, 0.4921], ["O", "4c", 0.1931, 0.1931, 0.177], ["O", "4c", 0.2079, 0.2079, 0.832]], "relaxed_in": "r²SCAN", "starting_structure": "a calculated one from the Alexandria database"}, "values": {"conductivity_W_per_m_K": 11, "conductivity_by_axis_W_per_m_K": {"a": 11, "b": 11, "c": 11}, "isotopically_pure_conductivity_W_per_m_K": 11, "conductivity_in_100_nm_grains_W_per_m_K": 7.5, "conductivity_by_axis_within_one_100_nm_grain_W_per_m_K": {"a": 7.4, "b": 7.4, "c": 7.7}, "frequency_below_which_heat_is_carried_in_100_nm_grains_cm-1": {"50%": 112, "90%": 260}, "percent_of_heat_by_the_lowest_three_branches_in_100_nm_grains": 54, "lattice_thermal_diffusivity_mm2_per_s": 3.9, "isochoric_heat_capacity_MJ_per_m3_K": 2.8, "heat_carriers": {"median_free_path_nm": 30, "median_speed_km_per_s": 3.7, "median_lifetime_ps": 7.2, "percent_of_heat_capacity_that_carries_half_the_heat": 1.3}, "frequency_below_which_heat_is_carried_cm-1": {"50%": 89, "90%": 228}, "percent_of_heat_by_frequency_cm-1": {"0 to 50": 15, "50 to 100": 40, "100 to 150": 23, "150 to 200": 9, "200 to 250": 6, "250 to 300": 3, "over 300": 4}, "percent_of_heat_by_branch": {"1": 25, "2": 21, "3": 19, "4": 5, "5": 7, "6": 1, "7 to 54": 21}, "modes_that_carry_the_most_heat": [{"branch": 3, "at": "q = (0, 0, 1/5)", "equivalent_wavevectors": 2, "frequency_cm-1": 61, "speed_km_per_s": 8.5, "lifetime_ps": 42, "percent_of_heat": 5.0}, {"branch": 1, "at": "q = (1/9, 0, 1/5)", "equivalent_wavevectors": 8, "frequency_cm-1": 43, "speed_km_per_s": 3.9, "lifetime_ps": 51, "percent_of_heat": 4.8}, {"branch": 3, "at": "q = (1/9, 0, 0)", "equivalent_wavevectors": 4, "frequency_cm-1": 54, "speed_km_per_s": 6.6, "lifetime_ps": 26, "percent_of_heat": 4.4}, {"branch": 2, "at": "q = (2/9, 1/9, 0)", "equivalent_wavevectors": 8, "frequency_cm-1": 65, "speed_km_per_s": 5.9, "lifetime_ps": 16, "percent_of_heat": 2.9}, {"branch": 3, "at": "q = (1/9, 0, 1/5)", "equivalent_wavevectors": 8, "frequency_cm-1": 78, "speed_km_per_s": 7.0, "lifetime_ps": 8.9, "percent_of_heat": 2.8}, {"branch": 2, "at": "q = (1/9, 0, 0)", "equivalent_wavevectors": 4, "frequency_cm-1": 46, "speed_km_per_s": 5.6, "lifetime_ps": 22, "percent_of_heat": 2.7}, {"branch": 2, "at": "q = (1/9, 0, 1/5)", "equivalent_wavevectors": 8, "frequency_cm-1": 51, "speed_km_per_s": 5.0, "lifetime_ps": 15, "percent_of_heat": 2.4}, {"branch": 2, "at": "q = (1/9, 1/9, 1/5)", "equivalent_wavevectors": 8, "frequency_cm-1": 60, "speed_km_per_s": 4.7, "lifetime_ps": 18, "percent_of_heat": 2.3}], "heat_capacity_weighted_anharmonic_linewidth_percent_of_frequency": 1.8, "cubic_forces_at_classical_thermal_displacements_percent_of_harmonic": 13, "four_phonon_percent_of_heat_carrying_phonons_scattering": 2, "tunnelling_percent_of_conductivity": 6}, "ground_state": {"method": "r²SCAN", "program": "dft", "energy_above_hull_meV_per_atom": 84, "magnetic_order": "antiferromagnetic"}, "notes_on_the_results": {"notes": ["The forces are those of the antiferromagnetic state that was calculated, at 0 K. Its spins then have less symmetry than the crystal, so the fit averages the force constants over their domains, and misses the harmonic forces by 5.1%. Heat that the spins carry is left out, and so is their scattering of phonons. That scattering would lower the lattice's part, above all where the spins are disordered. In our test at 300 K, MnF₂, MnO and MnTe, and NiO and Fe₂O₃ with a U, came out at 0.7 to 1.4 times their measured conductivities, but Cr₂O₃ at 3.4 times.", "The conductivity would be 2% higher without four-phonon scattering, and unchanged in the relaxation-time approximation.", "Our own correction for the longest sound waves, which phono3py's mesh samples poorly, gives 12% of the conductivity.", "The grains' walls are taken to scatter every phonon. The conductivity in grains includes 0.67 W/(m K) of tunnelling, which was calculated again with the walls' scattering added to the modes' widths. The values by axis within one grain include tunnelling.", "Tunnelling isn't calculated again for the mean values without four-phonon scattering and with one isotope of each element, but is held at 0.66 W/(m K).", "By the fitted force constants, the lowest optical mode at Γ is 110 cm⁻¹, moving the atoms mostly perpendicular to c, with 69% of its kinetic energy on Sn and 17% on Ge; and the lowest mode of the waves that double the cell, at Z, is 55 cm⁻¹, moving the atoms mostly perpendicular to c, with 34% of its kinetic energy on Sn, 23% on Mo, 22% on Ge and 21% on O. A mode can be low because its atoms are heavy, so these shares needn't show which atom is held most loosely.", "A separate calculation of its harmonic spectrum, by frozen waves, found no imaginary mode at its own wavevectors.", "The remaining notes are on the crystal's structure and ground state.", "In its magnetic order, a distortion strains the crystal by up to 0.6% and shifts atoms by up to 0.02 Å, which is averaged out in the structure that is given.", "Without a U, the gap in r²SCAN of a compound with moments on an open d shell can be several times too narrow."]}, "run_times": {"this_property": ["Drawing of randomly displaced supercells: 3 s on 4 vCPUs (AMD EPYC).", "r²SCAN single point, 44 runs (spin-polarised): from 59 s (108 atoms, 2×2×2 k-mesh) to 5.6 min (180 atoms, 2×2×2 k-mesh) on 16 vCPUs, summing to 86 min.", "PBEsol+U single point, 2 runs (36 atoms, 24 k-points, spin-polarised): 30 to 34 s each on 4 vCPUs (AMD EPYC).", "PBEsol+U single point (36 atoms, 90 k-points, spin-polarised): 30 s on 16 vCPUs (AMD EPYC).", "PBEsol+U search for the lowest filling of the orbitals (36 atoms, 8 k-points, spin-polarised, light settings): 3.5 min on 4 vCPUs (AMD EPYC).", "PBEsol+U relaxation (36 atoms, 24 k-points, spin-polarised, 7 steps): 26 s on 16 vCPUs (AMD EPYC).", "PBEsol+U single point with band energies, 2 runs (36 atoms, 90 k-points, spin-polarised): 64 s (bands at 26 k-points) and 82 s (bands at 68 k-points) on 16 vCPUs (AMD EPYC).", "PBEsol+U DFPT permittivity and Born charges with their ground state (36 atoms, 32 k-points, further k-points of its own for the field's response, spin-polarised): 4.8 min on 16 vCPUs (AMD EPYC).", "phono3py and FourPhonon, phonon Boltzmann transport with three-phonon scattering and randomly sampled four-phonon processes, after a fit of force constants to given forces (18 atoms, 405 three-phonon q-points): 2.9 min on 16 vCPUs (AMD EPYC).", "Together these used 26 vCPU-hours."]}}